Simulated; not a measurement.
{"formula": "Zn3Ni2Mn4O12", "space_group": "C2/c", "property": "relaxed structure and formation energy", "method": {"name": "r²SCAN+U (U = 2.4 eV on Ni and 1.7 eV on Mn)", "program": "dft", "known_error": "On oxides and halides with a U in our tests, it missed measured formation enthalpies by 0.03 eV per atom and volumes by 1% on average. Its competing phases and elements may have used any of our builds. Put on one zero, their energies agreed within 0.13 meV per atom in nine of ten, but about one magnetic run in fifty ended in another state."}, "notes": ["A learned potential took the relaxation's first steps, and DFT finished it. No distortion of lower symmetry was looked for, except any that an order of spins or orbitals brings, so the crystal may be unstable against one.", "The hull is built from a list of measured and predicted phases of these elements, in the same method. Most of those were relaxed by a learned potential and then loosely by DFT, which in a few left the potential's cell as it was.", "The energies of the metals with a U, and of O₂, F₂ and Cl₂, each have a shift that is fitted to measured formation enthalpies.", "A label such as Zn1 counts that element's sites, in the structure's order.", "The formation energy is relative to hcp Zn, Ni's fitted energy, Mn's fitted energy and O₂'s fitted energy.", "Our list of phases has no other structure of this formula, so none was compared.", "The relaxed crystal is itself among the listed phases, one from the Materials Project.", "In our tests on oxides, the gap in r²SCAN with a U missed measured ones by 0.5 eV on average, and was about as often too wide as too narrow.", "r²SCAN+U can choose the wrong magnetic order, or give one to a crystal that really has none."], "caution": "Some of these results are doubtful; see the notes after them.", "structure": {"cell": {"a": 8.315, "b": 8.422, "c": 13.035, "beta": 107.79}, "sites": [["Zn", "4e", 0, 0.8646, 0.25], ["Zn", "8f", 0.1598, 0.3613, 0.5838], ["Ni", "8f", 0.0864, 0.2454, 0.1685], ["Mn", "4a", 0, 0, 0], ["Mn", "4c", 0.25, 0.25, 0], ["Mn", "8f", 0.1634, 0.493, 0.3338], ["O", "8f", 0.0229, 0.2248, 0.0041], ["O", "8f", 0.0747, 0.4946, 0.1775], ["O", "8f", 0.1043, -0.0005, 0.1632], ["O", "8f", 0.1562, 0.2703, 0.3293], ["O", "8f", 0.1733, 0.276, 0.843], ["O", "8f", 0.2385, 0.4942, 0.4865]], "relaxed_in": "r²SCAN+U (U = 2.4 eV on Ni and 1.7 eV on Mn)", "before_relaxation": {"source": "a calculated one from the Materials Project", "space_group": "C2/c", "cell": {"a": 8.468, "b": 8.522, "c": 13.245, "beta": 107.88}, "sites": [["Zn", "4e", 0, 0.8656, 0.25], ["Zn", "8f", 0.1617, 0.361, 0.5839], ["Ni", "8f", 0.0845, 0.2485, 0.1677], ["Mn", "4a", 0, 0, 0], ["Mn", "4c", 0.25, 0.25, 0], ["Mn", "8f", 0.1642, 0.4962, 0.3339], ["O", "8f", 0.022, 0.2268, 0.0041], ["O", "8f", 0.0739, 0.4977, 0.1773], ["O", "8f", 0.1023, 0.002, 0.1627], ["O", "8f", 0.1556, 0.2709, 0.3284], ["O", "8f", 0.1764, 0.2718, 0.8431], ["O", "8f", 0.2409, 0.4957, 0.4875]]}}, "values": {"formation_energy_eV_per_atom": -1.786, "energy_above_hull_meV_per_atom": 12, "band_gap_eV": 0.37, "gap_is_direct": false, "least_direct_gap_eV": 0.67, "density_g_per_cm3": 5.54, "volume_Å3_per_atom": 10.35, "magnetic_order": "ferrimagnetic", "kind_of_order_is_decided_in_this_method": true, "net_moment_μB_per_formula_unit": 10.0, "dimensions_of_bonding": 3, "is_polar": false, "nearest_neighbours_Å": {"Mn–O": 1.88, "Zn–O": 1.95, "Ni–O": 2.01}, "neighbours": {"Zn1 and Zn2": "4 O at 1.95 to 2.00 Å [ZnO₄ tetrahedron]", "Ni": "6 O at 2.01 to 2.11 Å [NiO₆ octahedron, angles 80 to 101°]", "Mn1 and Mn2": "6 O at 1.90 to 2.16 Å [MnO₆ octahedron, uneven bonds, angles 79 to 101°]", "Mn3": "6 O at 1.88 to 1.95 Å [MnO₆ octahedron, angles 82 to 95°]", "O1, O2, O3 and O5": "2 Mn at 1.90 to 2.04 Å, 1 Zn at 1.97 to 2.00 Å and 1 Ni at 2.05 to 2.11 Å", "O4": "1 Mn at 1.88 Å, 1 Zn at 1.95 Å and 2 Ni at 2.01 and 2.04 Å", "O6": "3 Mn (1 at 1.89, 1 at 2.13 and 1 at 2.16 Å) and 1 Zn at 1.95 Å"}, "shortest_distances_of_other_pairs_Å": {"Ni–Ni": 2.91, "Ni–Mn": 2.92, "Mn–Mn": 2.92, "Zn–Mn": 3.36, "Zn–Ni": 3.39, "Zn–Zn": 3.44}, "lowest_mixture_of_other_formulas": [{"formula": "ZnNiMnO4", "space_group": "P4_122", "share_of_atoms": 0.667, "formation_energy_eV_per_atom": -1.713, "structure_is_by_analogy": true}, {"formula": "ZnMn2O4", "space_group": "I4_1/amd", "share_of_atoms": 0.333, "formation_energy_eV_per_atom": -1.969, "structure_is_from": "the Materials Project"}], "energy_above_that_mixture_meV_per_atom": 12}, "notes_on_the_results": {"notes": ["Through its 4 O, each Zn shares corners with 4 Ni and 8 Mn. Through its 6 O, Ni shares edges with 1 Ni and 5 Mn, and corners with 6 Zn. Through their 6 O, Mn1 and Mn2 each share edges with 2 Ni and 4 Mn, and corners with 6 Zn. Through its 6 O, Mn3 shares edges with 3 Ni and 3 Mn, and corners with 6 Zn.", "Occupations of the d shells' natural orbitals, out of 1 for each spin, with U = 1.7 eV on Mn and 2.4 eV on Ni: Ni, majority 1.00 × 3, 0.99 × 2 and minority 1.00, 0.99 × 2, 0.17, 0.15; Mn1, majority 1.00, 0.99 × 2, 0.98, 0.47 and minority 0.24, 0.17, 0.08, 0.07, 0.05; Mn2, majority 1.00, 0.99 × 2, 0.98, 0.46 and minority 0.24, 0.17, 0.08, 0.06, 0.05; Mn3, majority 0.99 × 3, 0.51, 0.50 and minority 0.32, 0.31, 0.12 × 2, 0.10.", "The electrons with a U may settle in several states, and this is the lowest that a search found in this cell.", "The band gap is indirect, from Γ to the zone-boundary point k = (0, 1, 0). Both edges of the gap belong to the majority spin. The least direct gap within one spin lies at the zone-boundary point k = (0, 1, 0). Here k is in the reciprocal axes of the conventional cell."]}, "run_times": {"relaxation_and_ground_state": ["The learned potential PET-OMat, first guess at the structure, which DFT may not use (42 atoms): 14 s on 4 vCPUs (AMD EPYC).", "r²SCAN+U single point, 33 runs (spin-polarised): from 20 s (42 atoms, 18 k-points, light settings) to 4.3 min (84 atoms, 15 k-points, light settings) on 4 vCPUs, summing to 40 min.", "r²SCAN+U single point, 53 runs (42 atoms, spin-polarised): from 12 s (24 k-points, light settings) to 58 s (120 k-points) on 16 vCPUs, summing to 21 min.", "r²SCAN+U single point (42 atoms, 48 k-points, spin-polarised, light settings): 4 s on one H100 GPU.", "r²SCAN+U search for the lowest filling of the orbitals, 2 runs (42 atoms, 9 k-points, spin-polarised, light settings): 29 s to 4.4 min each on 4 vCPUs (AMD EPYC).", "r²SCAN+U relaxation (42 atoms, 48 k-points, spin-polarised, 8 steps): 49 s on 16 vCPUs (Intel Xeon 6975P-C).", "r²SCAN+U relaxation (42 atoms, 48 k-points, spin-polarised, 7 steps): 7 s on one H100 GPU.", "r²SCAN+U single point with band energies, 3 runs (42 atoms, 120 k-points, spin-polarised): from 53 s (bands at 15 k-points) to 1.8 min (bands at 105 k-points) on 16 vCPUs, summing to 3.8 min.", "Together these used 9.9 vCPU-hours and 11 s of an H100."]}}